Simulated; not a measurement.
{"formula": "CsSiB3O7", "space_group": "Pna2_1", "property": "Raman spectrum", "method": {"name": "harmonic modes at Γ, from force constants, Born charges and Raman tensors by perturbation theory in r²SCAN, with Placzek's formula for a powder's areas at 532 nm and 300 K, off resonance", "program": "The DFT code, with our own scripts for the modes, their symmetries and their areas", "known_error": "In our tests on 40 insulators, half of 110 measured Raman lines were met within 1.4%, and nine in ten within 7%; the line of largest area was the one that is measured strongest in 8 of 10 crystals (whose spectra we took from memory), and no efficiency was set against a measured one."}, "notes": ["Strongest means of largest area. Widths aren't calculated, and a narrow line may stand taller.", "Only a few kinds of bond are examined in naming a mode's motion, so it may also stretch others.", "Stability away from Γ wasn't calculated.", "The remaining notes are on the crystal's structure and ground state.", "The gap in r²SCAN is typically 20 to 30% too narrow, by our tests."], "caution": "Some of these results are doubtful; see the notes after them.", "values": {"lines_allowed_by_symmetry": 141, "strongest_line_cm-1": 246, "strongest_line_percent_of_area": 11, "strongest_line_efficiency_1e-9_per_cm_per_sr": 8.8, "total_efficiency_1e-9_per_cm_per_sr": 80, "lines": [{"frequency_cm-1": 44, "symmetry": "A1", "area_percent_of_strongest": null, "kinetic_energy_and_motion": "Cs 97%"}, {"frequency_cm-1": 45, "symmetry": "B2", "area_percent_of_strongest": null, "kinetic_energy_and_motion": "Cs 65%, O 25%"}, {"frequency_cm-1": 50, "symmetry": "B1", "area_percent_of_strongest": null, "kinetic_energy_and_motion": "Cs 93%"}, {"frequency_cm-1": 52, "symmetry": "A2", "area_percent_of_strongest": 12, "kinetic_energy_and_motion": "Cs 91%"}, {"frequency_cm-1": 54, "symmetry": "A1", "area_percent_of_strongest": 24, "kinetic_energy_and_motion": "Cs 92%"}, {"frequency_cm-1": 56, "symmetry": "B2", "area_percent_of_strongest": 1, "kinetic_energy_and_motion": "Cs 86%"}, {"frequency_cm-1": 59, "symmetry": "A2", "area_percent_of_strongest": "<1", "kinetic_energy_and_motion": "Cs 93%"}, {"frequency_cm-1": 64, "symmetry": "A2", "area_percent_of_strongest": 24, "kinetic_energy_and_motion": "Cs 99%"}, {"frequency_cm-1": 64, "symmetry": "B1", "area_percent_of_strongest": 9, "kinetic_energy_and_motion": "Cs 90%"}, {"frequency_cm-1": 70, "symmetry": "B1", "area_percent_of_strongest": 2, "kinetic_energy_and_motion": "Cs 68%, O 22%"}, {"frequency_cm-1": 73, "symmetry": "B2", "area_percent_of_strongest": 8, "kinetic_energy_and_motion": "Cs 67%, O 23%"}, {"frequency_cm-1": 83, "symmetry": "A1", "area_percent_of_strongest": 64, "kinetic_energy_and_motion": "O 49%, Cs 30%"}, {"frequency_cm-1": 86, "symmetry": "A2", "area_percent_of_strongest": "<1", "kinetic_energy_and_motion": "O 59%, Cs 15%"}, {"frequency_cm-1": 89, "symmetry": "A1", "area_percent_of_strongest": 38, "kinetic_energy_and_motion": "O 49%, Cs 32%"}, {"frequency_cm-1": 92, "symmetry": "B1", "area_percent_of_strongest": 2, "kinetic_energy_and_motion": "O 73%, B 17%"}, {"frequency_cm-1": 96, "symmetry": "B2", "area_percent_of_strongest": 16, "kinetic_energy_and_motion": "O 48%, Cs 33%"}, {"frequency_cm-1": 116, "symmetry": "A1", "area_percent_of_strongest": 20, "kinetic_energy_and_motion": "O 75%, B 19%; shifts B₃O₇ groups"}, {"frequency_cm-1": 117, "symmetry": "B1", "area_percent_of_strongest": "<1", "kinetic_energy_and_motion": "O 83%"}, {"frequency_cm-1": 118, "symmetry": "A2", "area_percent_of_strongest": 7, "kinetic_energy_and_motion": "O 77%, B 21%"}, {"frequency_cm-1": 123, "symmetry": "B2", "area_percent_of_strongest": 2, "kinetic_energy_and_motion": "O 78%, B 17%"}, {"frequency_cm-1": 123, "symmetry": "B1", "area_percent_of_strongest": 20, "kinetic_energy_and_motion": "O 88%; turns B₃O₇ groups"}, {"frequency_cm-1": 124, "symmetry": "A1", "area_percent_of_strongest": 7, "kinetic_energy_and_motion": "O 75%, B 20%"}, {"frequency_cm-1": 131, "symmetry": "B2", "area_percent_of_strongest": 53, "kinetic_energy_and_motion": "O 86%; turns B₃O₇ groups"}, {"frequency_cm-1": 144, "symmetry": "A2", "area_percent_of_strongest": "<1", "kinetic_energy_and_motion": "O 85%; bends B₃O₇ groups"}, {"frequency_cm-1": 150, "symmetry": "A2", "area_percent_of_strongest": "<1", "kinetic_energy_and_motion": "O 88%"}, {"frequency_cm-1": 164, "symmetry": "A1", "area_percent_of_strongest": 4, "kinetic_energy_and_motion": "O 98%; bends B₃O₇ groups"}, {"frequency_cm-1": 167, "symmetry": "B2", "area_percent_of_strongest": "<1", "kinetic_energy_and_motion": "O 89%; bends B₃O₇ groups"}, {"frequency_cm-1": 173, "symmetry": "B1", "area_percent_of_strongest": 4, "kinetic_energy_and_motion": "O 75%, Si 19%; bends B₃O₇ groups"}, {"frequency_cm-1": 175, "symmetry": "A1", "area_percent_of_strongest": 6, "kinetic_energy_and_motion": "O 90%; bends B₃O₇ groups"}, {"frequency_cm-1": 175, "symmetry": "A2", "area_percent_of_strongest": 4, "kinetic_energy_and_motion": "O 89%"}, {"frequency_cm-1": 199, "symmetry": "A2", "area_percent_of_strongest": 33, "kinetic_energy_and_motion": "O 82%"}, {"frequency_cm-1": 199, "symmetry": "B1", "area_percent_of_strongest": "<1", "kinetic_energy_and_motion": "O 82%"}, {"frequency_cm-1": 203, "symmetry": "B2", "area_percent_of_strongest": 1, "kinetic_energy_and_motion": "O 89%; bends B₃O₇ groups"}, {"frequency_cm-1": 221, "symmetry": "A1", "area_percent_of_strongest": 3, "kinetic_energy_and_motion": "O 86%; turns B₃O₇ groups"}, {"frequency_cm-1": 222, "symmetry": "B2", "area_percent_of_strongest": "<1", "kinetic_energy_and_motion": "O 87%; bends B₃O₇ groups"}, {"frequency_cm-1": 225, "symmetry": "A2", "area_percent_of_strongest": 4, "kinetic_energy_and_motion": "O 71%, B 17%"}, {"frequency_cm-1": 227, "symmetry": "B1", "area_percent_of_strongest": 13, "kinetic_energy_and_motion": "O 89%"}, {"frequency_cm-1": 246, "symmetry": "A1", "area_percent_of_strongest": 100, "kinetic_energy_and_motion": "O 79%; turns B₃O₇ groups"}, {"frequency_cm-1": 261, "symmetry": "A2", "area_percent_of_strongest": "<1", "kinetic_energy_and_motion": "O 88%"}, {"frequency_cm-1": 282, "symmetry": "B2", "area_percent_of_strongest": 4, "kinetic_energy_and_motion": "O 87%"}, {"frequency_cm-1": 284, "symmetry": "B1", "area_percent_of_strongest": "<1", "kinetic_energy_and_motion": "O 91%; bends B₃O₇ groups"}, {"frequency_cm-1": 315, "symmetry": "A1", "area_percent_of_strongest": 44, "kinetic_energy_and_motion": "O 72%, Si 24%; bends B₃O₇ groups"}, {"frequency_cm-1": 330, "symmetry": "B1", "area_percent_of_strongest": 6, "kinetic_energy_and_motion": "O 74%"}, {"frequency_cm-1": 346, "symmetry": "B2", "area_percent_of_strongest": "<1", "kinetic_energy_and_motion": "O 76%, Si 15%; bends B₃O₇ groups"}, {"frequency_cm-1": 348, "symmetry": "A2", "area_percent_of_strongest": "<1", "kinetic_energy_and_motion": "O 74%, Si 21%; bends B₃O₇ groups"}, {"frequency_cm-1": 358, "symmetry": "B1", "area_percent_of_strongest": "<1", "kinetic_energy_and_motion": "O 66%, Si 29%; bends B₃O₇ groups"}, {"frequency_cm-1": 378, "symmetry": "A1", "area_percent_of_strongest": 8, "kinetic_energy_and_motion": "O 82%; bends B₃O₇ groups"}, {"frequency_cm-1": 381, "symmetry": "A2", "area_percent_of_strongest": "<1", "kinetic_energy_and_motion": "O 71%, Si 21%; bends B₃O₇ groups"}, {"frequency_cm-1": 382, "symmetry": "B2", "area_percent_of_strongest": 6, "kinetic_energy_and_motion": "O 76%; bends B₃O₇ groups"}, {"frequency_cm-1": 394, "symmetry": "A1", "area_percent_of_strongest": 4, "kinetic_energy_and_motion": "O 75%, Si 19%; bends B₃O₇ groups"}, {"frequency_cm-1": 395, "symmetry": "B1", "area_percent_of_strongest": "<1", "kinetic_energy_and_motion": "O 88%; bends B₃O₇ groups"}, {"frequency_cm-1": 397, "symmetry": "A2", "area_percent_of_strongest": "<1", "kinetic_energy_and_motion": "O 91%; bends B₃O₇ groups"}, {"frequency_cm-1": 402, "symmetry": "B2", "area_percent_of_strongest": "<1", "kinetic_energy_and_motion": "O 83%; bends B₃O₇ groups"}, {"frequency_cm-1": 413, "symmetry": "B2", "area_percent_of_strongest": "<1", "kinetic_energy_and_motion": "O 77%, Si 17%; bends B₃O₇ groups"}, {"frequency_cm-1": 414, "symmetry": "B1", "area_percent_of_strongest": 4, "kinetic_energy_and_motion": "O 84%; bends B₃O₇ groups"}, {"frequency_cm-1": 422, "symmetry": "A1", "area_percent_of_strongest": 5, "kinetic_energy_and_motion": "O 89%; bends B₃O₇ groups"}, {"frequency_cm-1": 424, "symmetry": "A2", "area_percent_of_strongest": "<1", "kinetic_energy_and_motion": "O 83%; bends B₃O₇ groups"}, {"frequency_cm-1": 431, "symmetry": "B1", "area_percent_of_strongest": "<1", "kinetic_energy_and_motion": "O 79%; bends B₃O₇ groups"}, {"frequency_cm-1": 455, "symmetry": "A1", "area_percent_of_strongest": 79, "kinetic_energy_and_motion": "O 80%; bends B₃O₇ groups"}, {"frequency_cm-1": 459, "symmetry": "B1", "area_percent_of_strongest": 2, "kinetic_energy_and_motion": "O 78%, B 16%; bends B₃O₇ groups"}, {"frequency_cm-1": 472, "symmetry": "A1", "area_percent_of_strongest": 3, "kinetic_energy_and_motion": "O 74%; bends B₃O₇ groups"}, {"frequency_cm-1": 473, "symmetry": "B2", "area_percent_of_strongest": "<1", "kinetic_energy_and_motion": "O 82%; bends B₃O₇ groups"}, {"frequency_cm-1": 476, "symmetry": "A2", "area_percent_of_strongest": "<1", "kinetic_energy_and_motion": "O 75%; bends B₃O₇ groups"}, {"frequency_cm-1": 479, "symmetry": "B2", "area_percent_of_strongest": "<1", "kinetic_energy_and_motion": "O 72%; bends B₃O₇ groups"}, {"frequency_cm-1": 484, "symmetry": "A2", "area_percent_of_strongest": 2, "kinetic_energy_and_motion": "O 80%; bends B₃O₇ groups"}, {"frequency_cm-1": 502, "symmetry": "A2", "area_percent_of_strongest": 3, "kinetic_energy_and_motion": "O 62%, Si 24%; bends B₃O₇ groups"}, {"frequency_cm-1": 519, "symmetry": "A1", "area_percent_of_strongest": 17, "kinetic_energy_and_motion": "O 70%, Si 20%; bends B₃O₇ groups"}, {"frequency_cm-1": 528, "symmetry": "B2", "area_percent_of_strongest": 4, "kinetic_energy_and_motion": "O 54%, Si 29%, B 17%"}, {"frequency_cm-1": 535, "symmetry": "B1", "area_percent_of_strongest": 3, "kinetic_energy_and_motion": "O 64%, Si 24%; bends B₃O₇ groups"}, {"frequency_cm-1": 574, "symmetry": "B2", "area_percent_of_strongest": "<1", "kinetic_energy_and_motion": "O 80%; bends B₃O₇ groups"}, {"frequency_cm-1": 576, "symmetry": "A2", "area_percent_of_strongest": "<1", "kinetic_energy_and_motion": "O 68%, Si 18%; bends B₃O₇ groups"}, {"frequency_cm-1": 592, "symmetry": "A1", "area_percent_of_strongest": 7, "kinetic_energy_and_motion": "O 80%; bends B₃O₇ groups"}, {"frequency_cm-1": 601, "symmetry": "B1", "area_percent_of_strongest": "<1", "kinetic_energy_and_motion": "O 68%, B 17%, Si 16%; bends B₃O₇ groups"}, {"frequency_cm-1": 602, "symmetry": "A1", "area_percent_of_strongest": 19, "kinetic_energy_and_motion": "O 66%, B 32%; bends B₃O₇ groups"}, {"frequency_cm-1": 609, "symmetry": "B2", "area_percent_of_strongest": 1, "kinetic_energy_and_motion": "O 66%, B 32%; bends B₃O₇ groups"}, {"frequency_cm-1": 613, "symmetry": "A2", "area_percent_of_strongest": "<1", "kinetic_energy_and_motion": "O 70%, B 30%; bends B₃O₇ groups"}, {"frequency_cm-1": 622, "symmetry": "B1", "area_percent_of_strongest": "<1", "kinetic_energy_and_motion": "O 73%, B 26%; bends B₃O₇ groups"}, {"frequency_cm-1": 650, "symmetry": "A2", "area_percent_of_strongest": 2, "kinetic_energy_and_motion": "B 84%; bends B₃O₇ groups"}, {"frequency_cm-1": 651, "symmetry": "A1", "area_percent_of_strongest": 1, "kinetic_energy_and_motion": "B 84%; bends B₃O₇ groups"}, {"frequency_cm-1": 669, "symmetry": "B1", "area_percent_of_strongest": 3, "kinetic_energy_and_motion": "B 81%, O 17%; bends B₃O₇ groups"}, {"frequency_cm-1": 673, "symmetry": "B2", "area_percent_of_strongest": "<1", "kinetic_energy_and_motion": "B 81%, O 18%; bends B₃O₇ groups"}, {"frequency_cm-1": 690, "symmetry": "B2", "area_percent_of_strongest": "<1", "kinetic_energy_and_motion": "B 67%, O 32%; bends B₃O₇ groups"}, {"frequency_cm-1": 695, "symmetry": "B1", "area_percent_of_strongest": "<1", "kinetic_energy_and_motion": "O 51%, B 49%; bends B₃O₇ groups"}, {"frequency_cm-1": 707, "symmetry": "A2", "area_percent_of_strongest": "<1", "kinetic_energy_and_motion": "O 58%, B 39%; bends B₃O₇ groups"}, {"frequency_cm-1": 708, "symmetry": "A1", "area_percent_of_strongest": 14, "kinetic_energy_and_motion": "B 58%, O 40%; bends B₃O₇ groups"}, {"frequency_cm-1": 714, "symmetry": "B1", "area_percent_of_strongest": "<1", "kinetic_energy_and_motion": "O 66%, B 32%; bends B₃O₇ groups"}, {"frequency_cm-1": 723, "symmetry": "B2", "area_percent_of_strongest": "<1", "kinetic_energy_and_motion": "O 83%"}, {"frequency_cm-1": 731, "symmetry": "A2", "area_percent_of_strongest": "<1", "kinetic_energy_and_motion": "O 59%, B 39%; bends B₃O₇ groups"}, {"frequency_cm-1": 735, "symmetry": "A1", "area_percent_of_strongest": 29, "kinetic_energy_and_motion": "O 80%"}, {"frequency_cm-1": 766, "symmetry": "B1", "area_percent_of_strongest": "<1", "kinetic_energy_and_motion": "O 85%; bends B₃O₇ groups"}, {"frequency_cm-1": 772, "symmetry": "A2", "area_percent_of_strongest": 1, "kinetic_energy_and_motion": "O 75%, B 16%; bends B₃O₇ groups"}, {"frequency_cm-1": 773, "symmetry": "B2", "area_percent_of_strongest": "<1", "kinetic_energy_and_motion": "O 70%, Si 15%; bends B₃O₇ groups"}, {"frequency_cm-1": 777, "symmetry": "A1", "area_percent_of_strongest": 1, "kinetic_energy_and_motion": "O 56%, Si 32%"}, {"frequency_cm-1": 783, "symmetry": "B2", "area_percent_of_strongest": "<1", "kinetic_energy_and_motion": "O 67%, Si 22%"}, {"frequency_cm-1": 789, "symmetry": "A2", "area_percent_of_strongest": "<1", "kinetic_energy_and_motion": "O 61%, Si 28%"}, {"frequency_cm-1": 790, "symmetry": "B1", "area_percent_of_strongest": "<1", "kinetic_energy_and_motion": "O 58%, Si 33%"}, {"frequency_cm-1": 812, "symmetry": "A1", "area_percent_of_strongest": 27, "kinetic_energy_and_motion": "O 72%, Si 16%"}, {"frequency_cm-1": 853, "symmetry": "B2", "area_percent_of_strongest": "<1", "kinetic_energy_and_motion": "O 49%, B 35%, Si 16%"}, {"frequency_cm-1": 875, "symmetry": "A2", "area_percent_of_strongest": 2, "kinetic_energy_and_motion": "O 58%, Si 22%, B 20%"}, {"frequency_cm-1": 886, "symmetry": "A1", "area_percent_of_strongest": 27, "kinetic_energy_and_motion": "O 54%, B 45%; bends B₃O₇ groups"}, {"frequency_cm-1": 904, "symmetry": "A2", "area_percent_of_strongest": "<1", "kinetic_energy_and_motion": "B 63%, O 35%; stretches B–O"}, {"frequency_cm-1": 905, "symmetry": "A1", "area_percent_of_strongest": "<1", "kinetic_energy_and_motion": "B 59%, O 39%; stretches B–O"}, {"frequency_cm-1": 908, "symmetry": "B2", "area_percent_of_strongest": "<1", "kinetic_energy_and_motion": "B 59%, O 39%; stretches B–O"}, {"frequency_cm-1": 908, "symmetry": "B1", "area_percent_of_strongest": "<1", "kinetic_energy_and_motion": "B 59%, O 40%; stretches B–O"}, {"frequency_cm-1": 953, "symmetry": "A2", "area_percent_of_strongest": "<1", "kinetic_energy_and_motion": "O 45%, B 41%"}, {"frequency_cm-1": 962, "symmetry": "B2", "area_percent_of_strongest": "<1", "kinetic_energy_and_motion": "O 44%, B 35%, Si 21%; stretches Si–O"}, {"frequency_cm-1": 964, "symmetry": "B1", "area_percent_of_strongest": 2, "kinetic_energy_and_motion": "Si 41%, B 37%, O 22%; stretches Si–O"}, {"frequency_cm-1": 966, "symmetry": "A1", "area_percent_of_strongest": "<1", "kinetic_energy_and_motion": "Si 42%, B 36%, O 23%; stretches Si–O"}, {"frequency_cm-1": 995, "symmetry": "B1", "area_percent_of_strongest": "<1", "kinetic_energy_and_motion": "O 53%, B 31%, Si 16%; stretches Si–O"}, {"frequency_cm-1": 1001, "symmetry": "B1", "area_percent_of_strongest": "<1", "kinetic_energy_and_motion": "B 58%, O 36%; stretches B–O"}, {"frequency_cm-1": 1001, "symmetry": "A1", "area_percent_of_strongest": 2, "kinetic_energy_and_motion": "O 49%, B 45%; stretches B–O antisymmetrically"}, {"frequency_cm-1": 1009, "symmetry": "B1", "area_percent_of_strongest": "<1", "kinetic_energy_and_motion": "O 67%, B 31%; stretches B–O"}, {"frequency_cm-1": 1031, "symmetry": "B2", "area_percent_of_strongest": "<1", "kinetic_energy_and_motion": "O 54%, B 39%; stretches B–O"}, {"frequency_cm-1": 1034, "symmetry": "A1", "area_percent_of_strongest": 3, "kinetic_energy_and_motion": "O 67%, B 29%; stretches B–O"}, {"frequency_cm-1": 1065, "symmetry": "A2", "area_percent_of_strongest": "<1", "kinetic_energy_and_motion": "B 48%, O 43%; stretches B–O"}, {"frequency_cm-1": 1073, "symmetry": "A1", "area_percent_of_strongest": 34, "kinetic_energy_and_motion": "O 58%, B 26%, Si 17%; stretches B–O"}, {"frequency_cm-1": 1086, "symmetry": "B1", "area_percent_of_strongest": 1, "kinetic_energy_and_motion": "O 71%; stretches B–O symmetrically"}, {"frequency_cm-1": 1088, "symmetry": "A2", "area_percent_of_strongest": 3, "kinetic_energy_and_motion": "O 48%, B 41%; stretches B–O antisymmetrically"}, {"frequency_cm-1": 1089, "symmetry": "B2", "area_percent_of_strongest": 1, "kinetic_energy_and_motion": "O 56%, Si 22%, B 22%; stretches Si–O"}, {"frequency_cm-1": 1108, "symmetry": "A2", "area_percent_of_strongest": "<1", "kinetic_energy_and_motion": "O 64%, Si 19%, B 17%; stretches B–O"}, {"frequency_cm-1": 1116, "symmetry": "B2", "area_percent_of_strongest": "<1", "kinetic_energy_and_motion": "O 62%, B 31%; stretches B–O antisymmetrically"}, {"frequency_cm-1": 1119, "symmetry": "A1", "area_percent_of_strongest": "<1", "kinetic_energy_and_motion": "O 88%; stretches B–O"}, {"frequency_cm-1": 1124, "symmetry": "A2", "area_percent_of_strongest": "<1", "kinetic_energy_and_motion": "O 83%; stretches B–O"}, {"frequency_cm-1": 1128, "symmetry": "B2", "area_percent_of_strongest": "<1", "kinetic_energy_and_motion": "O 72%, B 23%; stretches B–O"}, {"frequency_cm-1": 1129, "symmetry": "B1", "area_percent_of_strongest": "<1", "kinetic_energy_and_motion": "O 82%; stretches B–O antisymmetrically"}, {"frequency_cm-1": 1231, "symmetry": "A1", "area_percent_of_strongest": "<1", "kinetic_energy_and_motion": "B 62%, O 37%; stretches B–O antisymmetrically"}, {"frequency_cm-1": 1239, "symmetry": "A2", "area_percent_of_strongest": "<1", "kinetic_energy_and_motion": "B 62%, O 37%; stretches B–O antisymmetrically"}, {"frequency_cm-1": 1244, "symmetry": "B2", "area_percent_of_strongest": 3, "kinetic_energy_and_motion": "B 62%, O 37%; stretches B–O"}, {"frequency_cm-1": 1254, "symmetry": "B1", "area_percent_of_strongest": "<1", "kinetic_energy_and_motion": "B 62%, O 37%; stretches B–O"}, {"frequency_cm-1": 1369, "symmetry": "A1", "area_percent_of_strongest": 2, "kinetic_energy_and_motion": "B 69%, O 31%; stretches B–O"}, {"frequency_cm-1": 1371, "symmetry": "A2", "area_percent_of_strongest": "<1", "kinetic_energy_and_motion": "B 69%, O 31%; stretches B–O"}, {"frequency_cm-1": 1374, "symmetry": "B2", "area_percent_of_strongest": "<1", "kinetic_energy_and_motion": "B 70%, O 30%; stretches B–O"}, {"frequency_cm-1": 1381, "symmetry": "B1", "area_percent_of_strongest": "<1", "kinetic_energy_and_motion": "B 72%, O 28%; stretches B–O"}, {"frequency_cm-1": 1384, "symmetry": "B1", "area_percent_of_strongest": "<1", "kinetic_energy_and_motion": "B 68%, O 32%; stretches B–O"}, {"frequency_cm-1": 1390, "symmetry": "B2", "area_percent_of_strongest": "<1", "kinetic_energy_and_motion": "B 69%, O 31%; stretches B–O"}, {"frequency_cm-1": 1392, "symmetry": "A2", "area_percent_of_strongest": "<1", "kinetic_energy_and_motion": "B 69%, O 31%; stretches B–O"}, {"frequency_cm-1": 1398, "symmetry": "A1", "area_percent_of_strongest": "<1", "kinetic_energy_and_motion": "B 69%, O 31%; stretches B–O"}, {"frequency_cm-1": 1449, "symmetry": "A1", "area_percent_of_strongest": 28, "kinetic_energy_and_motion": "B 71%, O 29%; stretches B–O"}, {"frequency_cm-1": 1480, "symmetry": "B2", "area_percent_of_strongest": "<1", "kinetic_energy_and_motion": "B 69%, O 30%; stretches B–O"}, {"frequency_cm-1": 1485, "symmetry": "A2", "area_percent_of_strongest": "<1", "kinetic_energy_and_motion": "B 69%, O 30%; stretches B–O"}, {"frequency_cm-1": 1522, "symmetry": "B1", "area_percent_of_strongest": "<1", "kinetic_energy_and_motion": "B 69%, O 31%; stretches B–O"}], "optical_modes_by_where_symmetry_allows_them": {"Raman": "36A2", "Raman and infrared": "35A1 + 35B1 + 35B2"}, "mean_electronic_permittivity": 2.41}, "structure": {"cell": {"a": 9.286, "b": 10.051, "c": 6.953}, "sites": [["Cs", "4a", 0.0094, 0.181, 0], ["Si", "4a", 0.2347, 0.3874, 0.4859], ["B", "4a", 0.0423, 0.7084, 0.9571], ["B", "4a", 0.1608, 0.5527, 0.1867], ["B", "4a", 0.178, 0.5068, 0.8496], ["O", "4a", 0.0811, 0.6615, 0.151], ["O", "4a", 0.0953, 0.6127, 0.8083], ["O", "4a", 0.1073, 0.8385, 0.9222], ["O", "4a", 0.1133, 0.2777, 0.441], ["O", "4a", 0.2009, 0.5272, 0.3727], ["O", "4a", 0.2073, 0.47, 0.0395], ["O", "4a", 0.2407, 0.4266, 0.7144]], "relaxed_in": "r²SCAN", "starting_structure": "a measured one from the Crystallography Open Database"}, "ground_state": {"method": "r²SCAN", "program": "dft", "energy_above_hull_meV_per_atom": 0, "magnetic_order": "none"}, "notes_on_the_results": {"notes": ["Its lines under 50 cm⁻¹ aren't counted among the strongest, in the shares or in the efficiencies. They lie close to the laser's own line, and their areas go nearly as the inverse square of an unsure frequency. As calculated, and in percent of the strongest line above 50 cm⁻¹, those areas are 7 at 44, 5 at 45 and under 1 at 50 cm⁻¹.", "The line at 455 cm⁻¹ is 79% as strong as the strongest, so the calculation's error could make them change places.", "In the vibration at 246 cm⁻¹, with the largest move of an atom taken as 0.1 Å, the first-order changes of length include 0.00 to +0.02 Å for B–O (1.34 to 1.50 Å long, and changing most at 1.46), +0.01 to +0.02 Å for Si–O (1.61 to 1.64 Å long, and changing most at 1.64) and −0.07 to +0.05 Å for Cs–O (3.02 to 3.60 Å long, and changing most at 3.14).", "For the three strongest lines above 50 cm⁻¹, the sites with at least 15% of the kinetic energy are: O5 (20%) and O2 (17%) in the A1 line at 246 cm⁻¹; O4 (34%) in the A1 line at 455 cm⁻¹; Cs (30%) in the A1 line at 83 cm⁻¹. An element's sites are numbered in the structure's order.", "Polar modes are given at their transverse frequencies, with only the Raman area that is scattered within about 15 cm⁻¹ of those. Their longitudinal and oblique waves scatter at other frequencies, up to 1548 cm⁻¹, and are left out of the lines, the total and the shares."]}, "run_times": {"this_property": ["r²SCAN DFPT Γ-point phonons, permittivity and Born charges with their ground state (48 atoms, 16 k-points, further k-points of its own for the field's response): 10 min on 16 vCPUs (Intel Xeon).", "r²SCAN DFPT Raman tensors and χ⁽²⁾ with their ground state (48 atoms, 12 k-points, further k-points of its own for the field's response): 6.1 min on 16 vCPUs (Intel Xeon).", "Together these used 4.3 vCPU-hours."]}}